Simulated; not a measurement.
{"material": "amorphous SiO₂/largely crystalline HfO₂ with an oxide layer of 50% Ag and 50% Y, at 10.9×10¹⁴ cations/cm²", "family": "thinner and thicker dipole layers between amorphous silica and largely crystalline hafnia", "design": {"dopant": "Ag", "codopant": "Y", "share": 50, "cations": 12}, "added_cations_1e14_per_cm2": {"Ag": 5.44, "Y": 5.44}, "method": "Learned potentials made this structure. NEP89 quenched the two films, and PET-MAD relaxed them, and then, with every mass set to 25 u, melted the middle of the stack at 5000 K, held it at 3200 K for 4.5 ps, cooled it to 1400 K in 9 ps and then to 100 K, and relaxed it. r²SCAN at 500 eV (PAW, Γ point, dipole correction) then relaxed it for up to 12 steps, towards 0.12 eV/Å. Atoms tagged 0 stayed where the potentials put them, and those tagged 2 moved as one body. The undoped stacks' and crystalline oxides' values were calculated beforehand in the DFT code, with the same PAW files. A threshold shift is the vacuum step of a blank, which is the same stack with a layer of HfO₂, less this stack's. The blank's layer has as many cations as this one. What HSE06 adds to the blank is taken from a blank with eight. No cell was tested for whether bonds still join the silica to the hafnia.", "check_against_measurements": "At this dose the method failed its check. With La, Al and Y, mean shifts from the blank were 0.37 V off, where predicting no shift gives 0.29, though the three came out in the measured order. From the stack with no layer, which wasn't the check's zero, they were 0.20 V off. The measured values were interpolated or scaled from other doses, and the other elements and quantities are unchecked at this one. No measured shift was compared for Ag. Measured with Y alone, in other stacks: −0.14 V for 0.1 nm of its oxide, and −0.22 V for 0.7 nm (Zheng et al., IEEE Transactions on Electron Devices, 2022).", "limits": "There is no silicon channel, gate metal or fixed charge, and the layer was put at the interface by hand. The potentials have no explicit long-range electrostatics. PET-MAD's energies favour large dipoles more than r²SCAN's do, so it probably exaggerates differences between layers. The slab's free faces can set its gap. The melt's height is fixed by an assumed volume for each oxide, which the added thickness mostly repeats.", "note": "This is one small glass. Its step scatters from glass to glass by 0.6 to 1.2 V, depending on the layer, so only the mean of many is a prediction. A state's shares are as the DFT code divides it among the atoms, and another division would give other shares.", "zero_of_the_shifts": "The blank only adds HfO₂ to HfO₂, which should shift nothing, yet its vacuum step lies 0.41 ± 0.05 V from that of the stack with no layer, for an unknown cause. So the zero of these shifts is unsure by about that much, and those from the blank were mostly more negative than the measured ones.", "threshold_shift_of_all_cells_V": {"mean": -1.019, "standard_error": 0.088, "cells": 117, "mean_from_the_stack_with_no_layer": -0.579}, "r2SCAN": {"vacuum_step_hafnia_less_silica_eV": 0.747, "slab_gap_eV": 1.646, "highest_filled_state_shares": {"Si": 0.01, "O": 0.55, "Hf": 0.02, "Ag": 0.42, "Y": 0.01}, "lowest_empty_state_shares": {"Si": 0.03, "O": 0.36, "Hf": 0.01, "Ag": 0.59, "Y": 0.01}, "threshold_shift_V": -2.01, "largest_force_left_eV_per_angstrom": 0.115, "dopants": {"Ag": {"effective_coordination_number": 2.57, "oxygen_bond_angstrom": 2.245, "share_of_its_oxygens_on_Si": 0.64, "share_of_its_oxygens_on_Hf": 0.36}, "Y": {"effective_coordination_number": 5.83, "oxygen_bond_angstrom": 2.285, "share_of_its_oxygens_on_Si": 0.28, "share_of_its_oxygens_on_Hf": 0.72}}, "Si_O_Si_bridges": 43, "oxygens_on_one_Si": 10, "O_O_bonds": 0}, "structure_from_the_learned_potentials": {"cell_angstrom": [10.5, 10.5, 30.0], "elements": "Si Si O O Si O Si O Si Si O O O O O O Si O O Si O O Si O O O O O Si O O O O Si O O Si Si O O Si O Si Si O O Si Si O O O O O O Si O O O O O O O Si O O Si O Si Si O O Si O O O Hf Hf O Hf Hf O Hf Hf O O O O O O Hf O O O O O O O O O Hf Hf O O O Hf Hf O O O Hf O O O O Hf O Hf O O Hf Hf O Hf Hf Hf Hf O O O O O Hf O Hf O O O O O Hf O O O Hf Ag O Y O Y Ag O O Y O O O O O Ag O Ag O Y O Ag Y Y Ag", "tags": "101011110001111000100001101100000001100111100011101010011100011000010001112212221112122122111221222121121112122221211122121121211122221121211122111111111111111111111111", "positions_angstrom": [[2.003, 7.202, 13.31], [3.743, 7.962, 6.323], [8.709, 8.742, 13.155], [6.683, 7.696, 8.218], [10.134, 8.593, 12.364], [1.28, 7.764, 9.697], [6.013, 1.287, 14.73], [2.697, 5.592, 9.37], [7.82, 4.75, 7.376], [2.595, 2.684, 7.652], [5.491, 1.182, 6.489], [3.505, 0.456, 13.056], [4.87, 5.541, 12.832], [5.611, 1.98, 13.262], [5.63, 9.931, 10.77], [7.615, 5.301, 8.894], [2.109, 6.927, 8.632], [10.08, 1.79, 8.489], [6.128, 6.616, 10.688], [6.416, 6.373, 9.102], [4.412, 10.348, 8.451], [3.906, 3.559, 7.972], [4.159, 0.345, 6.915], [4.733, 0.973, 15.622], [6.758, 10.375, 14.079], [9.396, 4.462, 7.213], [3.414, 3.242, 12.822], [4.341, 1.596, 10.826], [6.806, 7.455, 6.606], [1.114, 6.364, 7.5], [6.284, 1.548, 8.986], [2.072, 2.208, 9.089], [2.573, 7.153, 5.471], [4.028, 4.717, 9.093], [5.128, 5.672, 8.44], [0.346, 1.602, 11.047], [0.064, 8.772, 9.428], [6.64, 1.864, 7.42], [7.368, 5.939, 6.351], [2.353, 5.584, 13.5], [0.068, 1.003, 12.536], [0.453, 7.243, 12.633], [8.367, 10.181, 13.898], [9.496, 8.738, 6.678], [3.752, 9.564, 6.023], [1.523, 3.654, 6.979], [4.161, 1.825, 12.462], [0.746, 1.336, 9.508], [4.792, 4.338, 10.508], [0.493, 5.216, 5.283], [7.193, 4.646, 12.032], [6.892, 3.44, 7.143], [1.798, 7.954, 14.715], [9.544, 8.254, 8.239], [1.056, 6.641, 5.908], [9.644, 8.666, 10.776], [8.888, 0.814, 12.725], [0.785, 10.213, 9.292], [3.296, 7.754, 7.887], [2.926, 1.389, 6.762], [8.011, 1.134, 7.023], [0.545, 9.923, 12.613], [3.73, 4.665, 13.618], [10.473, 7.84, 5.726], [5.292, 7.533, 5.99], [9.605, 1.288, 6.995], [10.063, 10.273, 6.613], [5.149, 0.61, 9.765], [0.107, 3.94, 6.275], [7.954, 8.522, 6.136], [10.096, 2.412, 5.886], [5.788, 5.192, 11.533], [0.066, 2.287, 21.039], [8.782, 6.708, 19.173], [1.877, 3.989, 22.9], [8.596, 0.488, 24.282], [7.23, 9.559, 19.249], [4.595, 7.494, 22.706], [3.35, 0.49, 24.291], [6.011, 2.24, 23.181], [10.121, 3.721, 18.699], [4.921, 7.323, 20.341], [2.064, 9.509, 18.877], [9.847, 3.992, 22.696], [0.51, 0.36, 18.841], [9.846, 0.491, 22.7], [4.646, 2.243, 24.658], [8.725, 9.174, 20.552], [4.596, 0.494, 22.704], [0.763, 5.74, 23.182], [5.566, 3.372, 18.282], [8.481, 0.777, 19.017], [5.725, 0.388, 18.928], [9.844, 7.491, 22.696], [1.876, 7.492, 22.901], [1.482, 4.763, 16.542], [9.894, 2.243, 24.656], [7.454, 9.241, 24.705], [7.453, 5.736, 24.71], [1.072, 3.019, 17.446], [6.01, 9.24, 23.184], [9.229, 10.342, 15.197], [5.928, 7.978, 18.669], [2.203, 2.24, 24.717], [10.11, 7.543, 20.375], [9.753, 10.434, 17.171], [6.143, 5.837, 21.135], [2.204, 9.241, 24.716], [0.73, 9.345, 20.997], [3.348, 7.49, 24.293], [7.125, 0.49, 22.89], [4.596, 3.998, 22.706], [1.876, 0.49, 22.903], [3.519, 8.786, 20.178], [0.763, 2.24, 23.185], [9.78, 1.943, 16.85], [4.809, 8.187, 16.707], [5.97, 9.214, 21.024], [9.895, 9.236, 24.656], [8.599, 7.486, 24.282], [9.666, 4.056, 20.555], [7.452, 2.238, 24.705], [9.923, 0.4, 20.53], [8.042, 6.787, 17.267], [0.762, 9.239, 23.184], [4.606, 0.294, 20.616], [7.126, 3.99, 22.891], [3.51, 9.722, 17.392], [7.729, 3.774, 20.021], [8.284, 9.029, 17.581], [7.122, 7.488, 22.898], [3.348, 3.99, 24.292], [9.894, 5.737, 24.653], [8.599, 3.987, 24.281], [0.259, 5.714, 21.028], [2.129, 1.565, 16.466], [4.645, 5.741, 24.668], [3.374, 6.943, 17.047], [2.202, 5.741, 24.712], [5.702, 4.033, 20.216], [4.355, 5.579, 19.463], [9.534, 6.861, 15.988], [4.647, 9.243, 24.662], [6.008, 5.738, 23.189], [6.48, 4.625, 15.206], [0.655, 1.864, 13.71], [2.58, 10.269, 15.284], [3.077, 7.896, 12.357], [3.852, 4.853, 17.397], [1.105, 3.786, 14.565], [4.181, 4.432, 15.14], [2.786, 3.263, 18.388], [7.932, 2.906, 17.886], [7.87, 4.818, 16.965], [0.969, 7.735, 18.88], [4.403, 8.858, 14.889], [6.349, 7.052, 16.184], [7.079, 2.125, 15.597], [7.927, 2.754, 12.343], [3.034, 0.769, 19.58], [9.117, 2.762, 14.835], [0.951, 9.406, 16.818], [4.074, 1.534, 17.713], [5.491, 2.184, 21.036], [7.54, 9.136, 10.425], [4.728, 9.108, 12.777], [1.096, 7.084, 16.64], [8.928, 5.621, 14.244]]}, "structure_after_r2SCAN": {"cell_angstrom": [10.5, 10.5, 30.0], "elements": "Si Si O O Si O Si O Si Si O O O O O O Si O O Si O O Si O O O O O Si O O O O Si O O Si Si O O Si O Si Si O O Si Si O O O O O O Si O O O O O O O Si O O Si O Si Si O O Si O O O Hf Hf O Hf Hf O Hf Hf O O O O O O Hf O O O O O O O O O Hf Hf O O O Hf Hf O O O Hf O O O O Hf O Hf O O Hf Hf O Hf Hf Hf Hf O O O O O Hf O Hf O O O O O Hf O O O Hf Ag O Y O Y Ag O O Y O O O O O Ag O Ag O Y O Ag Y Y Ag", "tags": "101011110001111000100001101100000001100111100011101010011100011000010001112212221112122122111221222121121112122221211122121121211122221121211122111111111111111111111111", "positions_angstrom": [[1.812, 7.104, 13.06], [3.743, 7.962, 6.323], [8.479, 8.637, 12.923], [6.683, 7.696, 8.218], [9.982, 8.551, 12.28], [1.267, 7.761, 9.681], [5.769, 1.171, 14.534], [2.701, 5.593, 9.368], [7.82, 4.75, 7.376], [2.595, 2.684, 7.652], [5.491, 1.182, 6.489], [3.29, 0.391, 12.799], [4.71, 5.476, 12.757], [5.401, 1.956, 13.102], [5.615, 9.955, 10.739], [7.615, 5.301, 8.894], [2.109, 6.927, 8.632], [10.08, 1.79, 8.489], [6.096, 6.611, 10.684], [6.416, 6.373, 9.102], [4.412, 10.348, 8.451], [3.906, 3.559, 7.972], [4.159, 0.345, 6.915], [4.461, 0.833, 15.355], [6.501, 10.282, 13.808], [9.396, 4.462, 7.213], [3.196, 3.191, 12.569], [4.24, 1.603, 10.675], [6.806, 7.455, 6.606], [1.114, 6.364, 7.5], [6.284, 1.548, 8.986], [2.072, 2.208, 9.089], [2.573, 7.153, 5.471], [4.028, 4.717, 9.093], [5.128, 5.672, 8.44], [0.289, 1.482, 10.998], [0.094, 8.802, 9.387], [6.64, 1.864, 7.42], [7.368, 5.939, 6.351], [2.14, 5.489, 13.238], [-0.131, 0.93, 12.475], [0.264, 7.165, 12.387], [8.107, 10.086, 13.648], [9.496, 8.738, 6.678], [3.752, 9.564, 6.023], [1.523, 3.654, 6.979], [3.964, 1.773, 12.298], [0.76, 1.307, 9.483], [4.828, 4.3, 10.468], [0.493, 5.216, 5.283], [7.138, 4.678, 12.076], [6.892, 3.44, 7.143], [1.58, 7.837, 14.46], [9.544, 8.254, 8.239], [1.056, 6.641, 5.908], [9.626, 8.812, 10.678], [8.684, 0.708, 12.489], [0.866, 10.205, 9.165], [3.296, 7.754, 7.887], [2.926, 1.389, 6.762], [8.011, 1.134, 7.023], [0.375, 9.864, 12.675], [3.495, 4.571, 13.425], [10.473, 7.84, 5.726], [5.292, 7.533, 5.99], [9.605, 1.288, 6.995], [10.063, 10.273, 6.613], [5.13, 0.616, 9.738], [0.107, 3.94, 6.275], [7.954, 8.522, 6.136], [10.096, 2.412, 5.886], [5.726, 5.197, 11.531], [-0.208, 2.115, 20.694], [8.54, 6.582, 18.777], [1.627, 3.809, 22.553], [8.346, 0.308, 23.935], [6.96, 9.362, 18.912], [4.345, 7.313, 22.359], [3.1, 0.31, 23.944], [5.761, 2.059, 22.834], [9.799, 3.535, 18.398], [4.634, 7.155, 20.066], [1.787, 9.364, 18.603], [9.597, 3.812, 22.349], [0.25, 0.241, 18.531], [9.596, 0.311, 22.352], [4.396, 2.063, 24.311], [8.466, 8.992, 20.201], [4.346, 0.314, 22.357], [0.513, 5.56, 22.834], [5.238, 3.24, 17.995], [8.204, 0.596, 18.698], [5.46, 0.203, 18.582], [9.594, 7.311, 22.35], [1.626, 7.312, 22.554], [1.188, 4.643, 16.347], [9.644, 2.062, 24.309], [7.204, 9.061, 24.358], [7.203, 5.556, 24.364], [0.769, 2.846, 17.179], [5.76, 9.06, 22.836], [8.97, 10.228, 14.93], [5.63, 7.794, 18.352], [1.953, 2.06, 24.37], [9.847, 7.367, 20.036], [9.467, 10.308, 16.897], [5.901, 5.679, 20.786], [1.954, 9.06, 24.369], [0.471, 9.181, 20.638], [3.098, 7.31, 23.946], [6.875, 0.31, 22.543], [4.346, 3.817, 22.359], [1.626, 0.31, 22.556], [3.257, 8.636, 19.872], [0.513, 2.06, 22.838], [9.487, 1.798, 16.549], [4.531, 8.032, 16.454], [5.725, 9.034, 20.682], [9.645, 9.056, 24.309], [8.349, 7.306, 23.936], [9.368, 3.883, 20.25], [7.202, 2.057, 24.358], [9.648, 0.233, 20.208], [7.801, 6.637, 16.878], [0.512, 9.059, 22.838], [4.358, 0.111, 20.286], [6.876, 3.81, 22.544], [3.226, 9.566, 17.102], [7.424, 3.598, 19.725], [8.007, 8.862, 17.222], [6.872, 7.308, 22.551], [3.098, 3.81, 23.945], [9.644, 5.557, 24.306], [8.349, 3.807, 23.934], [-0.02, 5.534, 20.669], [1.855, 1.411, 16.207], [4.395, 5.561, 24.321], [3.094, 6.789, 16.722], [1.952, 5.56, 24.365], [5.398, 3.868, 19.941], [4.007, 5.425, 19.23], [9.267, 6.642, 15.54], [4.397, 9.062, 24.315], [5.758, 5.558, 22.842], [6.127, 4.506, 15.079], [0.369, 1.86, 13.617], [2.288, 10.12, 15.047], [2.886, 7.79, 12.099], [3.494, 4.703, 17.209], [0.802, 3.791, 14.368], [3.867, 4.265, 14.944], [2.458, 3.082, 18.154], [7.626, 2.725, 17.64], [7.621, 4.653, 16.692], [0.725, 7.566, 18.559], [4.148, 8.748, 14.633], [6.099, 6.953, 15.839], [6.844, 1.952, 15.414], [7.684, 2.649, 12.15], [2.774, 0.609, 19.29], [8.774, 2.913, 14.684], [0.648, 9.258, 16.521], [3.793, 1.398, 17.441], [5.253, 1.991, 20.697], [7.529, 9.239, 10.299], [4.518, 9.019, 12.595], [0.806, 6.945, 16.356], [8.371, 5.63, 13.796]]}, "run_times": ["melt and quench of 2 cells with the learned potential PET-MAD, 64 runs (168 atoms): 2,908 to 5,626 s each on 4 vCPUs (AMD EPYC, Intel Xeon).", "r²SCAN relaxation, 120 runs (168 atoms): 112 to 866 s each on 16 vCPUs (AMD EPYC, Intel Xeon).", "HSE06 single point, 4 runs (168 atoms): 666 to 1,757 s each on 16 vCPUs (AMD EPYC, Intel Xeon)."]}